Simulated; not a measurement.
{"formula": "Sc4Zr5", "space_group": "I4/mmm", "property": "plasma frequency and Fermi velocity", "method": {"name": "r²SCAN", "program": "The DFT code and BoltzTraP2 26.3.1", "known_error": "In our tests on 28 metals, its plasma frequencies missed the measured ones by 13% in the median and were mostly too high, most of all in the magnets Fe and FeSn, at 1.7 and 2.6 times the measured."}, "notes": ["BoltzTraP2 interpolated the bands from 1595 irreducible k-points. The sums over the Fermi surface are at 300 K, without spin–orbit coupling. The plasma frequency is Drude's, unscreened. All electrons are taken to have one mean free path λ, which isn't calculated. Correlations that make electrons heavier are left out."], "values": {"plasma_frequency_eV": 2.93, "rms_fermi_velocity_1e5_m_per_s": 2.35, "resistivity_times_mean_free_path_1e-16_ohm_m2": 15.0, "lowest_plasma_frequency_eV": 2.66, "highest_plasma_frequency_eV": 3.05, "resistivity_times_mean_free_path_along_best_axis_1e-16_ohm_m2": 14.5, "resistivity_times_mean_free_path_along_worst_axis_1e-16_ohm_m2": 16.3}, "structure": {"cell": {"a": 9.702, "c": 4.556}, "sites": [["Sc", "8i", 0.3255, 0, 0], ["Zr", "2a", 0, 0, 0], ["Zr", "8h", 0.3362, 0.3362, 0]], "relaxed_in": "r²SCAN", "starting_structure": "a calculated one from the Alexandria database"}, "ground_state": {"method": "r²SCAN", "program": "dft", "energy_above_hull_meV_per_atom": 67, "magnetic_order": "none"}, "notes_on_the_results": {"notes": ["The plasma frequency is 3.05 eV in the ab plane and 2.66 along c, with a root mean square of 2.93. On their own k-mesh, these sums have 1.42 states per eV and atom at the Fermi level.", "The resistivity times λ is 14.5 × 10⁻¹⁶ Ω m² in the ab plane and 16.3 along c, with a harmonic mean of 15.0."]}, "run_times": {"this_property": ["r²SCAN single point with band energies (9 atoms, 192 k-points, bands at 42 k-points): 8 s on 4 vCPUs (AMD EPYC).", "r²SCAN single point with band energies, 8 runs (9 atoms, 192 k-points): from 8 s (bands at 110 k-points) to 40 s (bands at 1,595 k-points) on 16 vCPUs (AMD EPYC), summing to 2.2 min.", "BoltzTraP2, band interpolation and Boltzmann transport, 5 runs (9 atoms, 12 bands): from 4 s (42 irreducible k-points) to 30 s (1,595 irreducible k-points) on 4 vCPUs (AMD EPYC), summing to 49 s.", "Together these used 38 vCPU-minutes."]}}